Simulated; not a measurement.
{"material": "amorphous La₀.₅Mg₀.₅O₀.₉₁N₀.₂₃ on GaN", "family": "amorphous insulators on GaN and silicon carbide", "design": {"channel": "GaN", "host": "La", "guest": "Mg", "share": 0.5, "nitrogen": 0.2}, "what": "one periodic stack of amorphous La₀.₅Mg₀.₅O₀.₉₁N₀.₂₃ and GaN(0001), with two interfaces", "formula": "Ga120La26Mg26H18N134O53", "method": "Quenched from the melt with the learned potential PET-MAD, and partly relaxed in r²SCAN with the channel's inner planes held. The barriers use this stack's line-up, HSE06 edges for the channel, and dielectric-dependent PBE0 edges for the vibrating glass. The channel is two mirrored halves, whose backs are capped with hydrogen and face each other across a gap.", "check_against_measurements": {"summary": "Barriers for holes were compared with 18 photoemission values from three groups, mostly of simple oxides on GaN. A change of insulator within one group's values was 0.63 eV off, against 1.03 eV for predicting no change, but among the metal oxides alone it was hardly better than predicting no change. Barriers for electrons failed the same check (1.6 eV off, no better than no change), and oxynitrides, the interface's own dipole and the other properties are unchecked.", "properties": {"barrier for holes": {"bar": "missed, with an error in a change of 0.63 eV, where 0.5 was allowed and predicting no change gives 1.03", "least_change_taken_as_resolved": "0.65 eV"}}, "failed": {"barrier for electrons": "an error in a change of 1.63 eV, against a bar of 0.50 and 1.60 for predicting no change"}}, "known_limit": "Against 12 measured cases on GaN and SiC, ten of this method's conduction edges were within about 0.8 eV, as often high as low. MgO's was about 3 eV too low, and that of an oxide of Al and Ti 1.5 eV too high. So a change in the barrier for electrons between insulators was no better than predicting none.", "caveats": ["By our own rule, a cell is partly crystallised if its cations' strongest Bragg peak is over half a perfect crystal's. Glassy ones have 0.15 to 0.4 of it, and some lie between.", "The hybrid's gaps of these glasses can miss those of real films by about 2 eV either way. Silica's is 9.9 eV against a measured 8.9 (Afanas'ev and Stesmans, 2000), and MgO's barriers on GaN are 2.3 eV for holes and 0.1 for electrons, against a measured 1.2 and 2.8 (Supardan and colleagues, 2019)."], "why_null": "On GaN, this method put the conduction edge about 3 eV too low for MgO, and 1.5 eV too high for an oxide of Al and Ti, so it gives no barrier for electrons for insulators like those.", "against_photoemission": "This very pair wasn't compared. In the check's La₂O₃ on GaN, the barrier for holes is 0.97 eV below one group's measured value. In the check's MgO on GaN, the insulator's conduction edge over the channel's valence edge is 2.91 eV below one group's measured value, and the barrier for holes is 1.12 eV above one group's measured value. Nitrogen moves the valence edge, and this design may miss by another amount.", "quench_ps": 13.8, "partly_crystallised": false, "strongest_bragg_peak_of_the_cations": 0.253, "barriers_ev": {"electrons": null, "holes": -0.672}, "r2scan_gap_at_one_k_point_ev": 1.084, "largest_force_left_ev_angstrom": 0.107, "structure_from_learned_potential": {"lattice_angstrom": [[9.567, 5.524, 0.0], [-9.567, 5.524, 0.0], [0.0, 0.0, 48.188]], "sites_fractional": [["Ga", 0.9954, 0.5035, 0.5858], ["Ga", 0.1717, 0.837, 0.5868], ["Ga", 0.9972, 0.0023, 0.5821], ["Ga", 0.1804, 0.3565, 0.5838], ["Ga", 0.3166, 0.6426, 0.5827], ["Ga", 0.3316, 0.173, 0.5844], ["Ga", 0.4989, 0.5013, 0.5732], ["Ga", 0.6623, 0.8335, 0.5823], ["Ga", 0.4966, 0.9992, 0.575], ["Ga", 0.6656, 0.3362, 0.5842], ["Ga", 0.8339, 0.6678, 0.5819], ["Ga", 0.8373, 0.1678, 0.5834], ["N", 0.1652, 0.6686, 0.5701], ["N", 0.3325, 0.0064, 0.5696], ["N", 0.1667, 0.176, 0.5709], ["N", 0.3377, 0.5016, 0.5631], ["N", 0.4898, 0.8261, 0.5702], ["N", 0.4994, 0.3327, 0.5692], ["N", 0.6667, 0.6705, 0.5683], ["N", 0.8282, 0.9987, 0.5689], ["N", 0.6674, 0.1677, 0.5698], ["N", 0.8279, 0.4983, 0.5689], ["N", 0.0041, 0.837, 0.5696], ["N", 0.002, 0.3368, 0.5705], ["Ga", 0.1656, 0.6669, 0.5295], ["Ga", 0.3299, 0.9998, 0.5282], ["Ga", 0.1668, 0.169, 0.5295], ["Ga", 0.3318, 0.4998, 0.5248], ["Ga", 0.4981, 0.8297, 0.5281], ["Ga", 0.5, 0.3307, 0.5278], ["Ga", 0.6691, 0.6689, 0.5273], ["Ga", 0.8334, 0.0005, 0.5284], ["Ga", 0.6693, 0.169, 0.5281], ["Ga", 0.8337, 0.4998, 0.5289], ["Ga", 0.0014, 0.834, 0.5291], ["Ga", 0.001, 0.3349, 0.5295], ["N", 0.0, 0.5, 0.5151], ["N", 0.1667, 0.8333, 0.5151], ["N", 0.0, 0.0, 0.5151], ["N", 0.1667, 0.3333, 0.5151], ["N", 0.3333, 0.6667, 0.5151], ["N", 0.3333, 0.1667, 0.5151], ["N", 0.5, 0.5, 0.5151], ["N", 0.6667, 0.8333, 0.5151], ["N", 0.5, 0.0, 0.5151], ["N", 0.6667, 0.3333, 0.5151], ["N", 0.8333, 0.6667, 0.5151], ["N", 0.8333, 0.1667, 0.5151], ["Ga", 0.0, 0.5, 0.4745], ["Ga", 0.1667, 0.8333, 0.4745], ["Ga", 0.0, 0.0, 0.4745], ["Ga", 0.1667, 0.3333, 0.4745], ["Ga", 0.3333, 0.6667, 0.4745], ["Ga", 0.3333, 0.1667, 0.4745], ["Ga", 0.5, 0.5, 0.4745], ["Ga", 0.6667, 0.8333, 0.4745], ["Ga", 0.5, 0.0, 0.4745], ["Ga", 0.6667, 0.3333, 0.4745], ["Ga", 0.8333, 0.6667, 0.4745], ["Ga", 0.8333, 0.1667, 0.4745], ["N", 0.1667, 0.6667, 0.4612], ["N", 0.3333, 1.0, 0.4612], ["N", 0.1667, 0.1667, 0.4612], ["N", 0.3333, 0.5, 0.4612], ["N", 0.5, 0.8333, 0.4612], ["N", 0.5, 0.3333, 0.4612], ["N", 0.6667, 0.6667, 0.4612], ["N", 0.8333, 1.0, 0.4612], ["N", 0.6667, 0.1667, 0.4612], ["N", 0.8333, 0.5, 0.4612], ["N", 0.0, 0.8333, 0.4612], ["N", 1.0, 0.3333, 0.4612], ["Ga", 0.1667, 0.6667, 0.4206], ["Ga", 0.3333, 1.0, 0.4206], ["Ga", 0.1667, 0.1667, 0.4206], ["Ga", 0.3333, 0.5, 0.4206], ["Ga", 0.5, 0.8333, 0.4206], ["Ga", 0.5, 0.3333, 0.4206], ["Ga", 0.6667, 0.6667, 0.4206], ["Ga", 0.8333, 1.0, 0.4206], ["Ga", 0.6667, 0.1667, 0.4206], ["Ga", 0.8333, 0.5, 0.4206], ["Ga", 0.0, 0.8333, 0.4206], ["Ga", 1.0, 0.3333, 0.4206], ["N", 0.0, 0.5, 0.4073], ["N", 0.1667, 0.8333, 0.4073], ["N", 0.0, 0.0, 0.4073], ["N", 0.1667, 0.3333, 0.4073], ["N", 0.3333, 0.6667, 0.4073], ["N", 0.3333, 0.1667, 0.4073], ["N", 0.5, 0.5, 0.4073], ["N", 0.6667, 0.8333, 0.4073], ["N", 0.5, 0.0, 0.4073], ["N", 0.6667, 0.3333, 0.4073], ["N", 0.8333, 0.6667, 0.4073], ["N", 0.8333, 0.1667, 0.4073], ["Ga", 0.0, 0.5, 0.3667], ["Ga", 0.1667, 0.8333, 0.3667], ["Ga", 0.0, 0.0, 0.3667], ["Ga", 0.1667, 0.3333, 0.3667], ["Ga", 0.3333, 0.6667, 0.3667], ["Ga", 0.3333, 0.1667, 0.3667], ["Ga", 0.5, 0.5, 0.3667], ["Ga", 0.6667, 0.8333, 0.3667], ["Ga", 0.5, 0.0, 0.3667], ["Ga", 0.6667, 0.3333, 0.3667], ["Ga", 0.8333, 0.6667, 0.3667], ["Ga", 0.8333, 0.1667, 0.3667], ["N", 0.1667, 0.6667, 0.3534], ["N", 0.3333, 1.0, 0.3534], ["N", 0.1667, 0.1667, 0.3534], ["N", 0.3333, 0.5, 0.3534], ["N", 0.5, 0.8333, 0.3534], ["N", 0.5, 0.3333, 0.3534], ["N", 0.6667, 0.6667, 0.3534], ["N", 0.8333, 1.0, 0.3534], ["N", 0.6667, 0.1667, 0.3534], ["N", 0.8333, 0.5, 0.3534], ["N", 0.0, 0.8333, 0.3534], ["N", 1.0, 0.3333, 0.3534], ["H", 0.3333, 1.0, 0.3322], ["H", 0.1667, 0.1667, 0.3322], ["H", 0.3333, 0.5, 0.3322], ["H", 0.5, 0.8333, 0.3322], ["H", 0.6667, 0.6667, 0.3322], ["H", 0.6667, 0.1667, 0.3322], ["H", 0.8333, 0.5, 0.3322], ["H", 0.0, 0.8333, 0.3322], ["H", 1.0, 0.3333, 0.3322], ["Ga", 0.9987, 0.5154, 0.9992], ["Ga", 0.1696, 0.8403, 0.995], ["Ga", 0.9998, 0.9942, 0.0098], ["Ga", 0.1663, 0.3421, 0.0012], ["Ga", 0.3382, 0.67, 0.9999], ["Ga", 0.3369, 0.1684, 0.9959], ["Ga", 0.4981, 0.4958, 0.0092], ["Ga", 0.6847, 0.8248, 0.998], ["Ga", 0.5115, 0.9991, 0.9968], ["Ga", 0.6762, 0.334, 0.9966], ["Ga", 0.8251, 0.6735, 0.9987], ["Ga", 0.843, 0.1653, 0.0008], ["N", 0.1735, 0.6763, 0.0125], ["N", 0.3411, 0.0036, 0.0103], ["N", 0.1675, 0.1684, 0.012], ["N", 0.3334, 0.5012, 0.0146], ["N", 0.5136, 0.833, 0.011], ["N", 0.5015, 0.329, 0.012], ["N", 0.662, 0.6603, 0.0168], ["N", 0.8335, 0.9954, 0.0154], ["N", 0.6731, 0.1658, 0.0125], ["N", 0.8292, 0.5071, 0.0129], ["N", 0.0024, 0.8285, 0.0138], ["N", 0.0004, 0.3432, 0.013], ["Ga", 0.1672, 0.6683, 0.053], ["Ga", 0.3344, 0.9995, 0.0519], ["Ga", 0.1698, 0.1692, 0.0544], ["Ga", 0.332, 0.5012, 0.0554], ["Ga", 0.5025, 0.8341, 0.0526], ["Ga", 0.5009, 0.3299, 0.054], ["Ga", 0.6683, 0.6682, 0.0561], ["Ga", 0.8306, 0.9994, 0.0555], ["Ga", 0.6666, 0.1662, 0.053], ["Ga", 0.8321, 0.5003, 0.0532], ["Ga", 0.0008, 0.829, 0.0547], ["Ga", 0.999, 0.3352, 0.0537], ["N", 0.0, 0.5, 0.0672], ["N", 0.1667, 0.8333, 0.0672], ["N", 0.0, 0.0, 0.0672], ["N", 0.1667, 0.3333, 0.0672], ["N", 0.3333, 0.6667, 0.0672], ["N", 0.3333, 0.1667, 0.0672], ["N", 0.5, 0.5, 0.0672], ["N", 0.6667, 0.8333, 0.0672], ["N", 0.5, 0.0, 0.0672], ["N", 0.6667, 0.3333, 0.0672], ["N", 0.8333, 0.6667, 0.0672], ["N", 0.8333, 0.1667, 0.0672], ["Ga", 0.0, 0.5, 0.1078], ["Ga", 0.1667, 0.8333, 0.1078], ["Ga", 0.0, 0.0, 0.1078], ["Ga", 0.1667, 0.3333, 0.1078], ["Ga", 0.3333, 0.6667, 0.1078], ["Ga", 0.3333, 0.1667, 0.1078], ["Ga", 0.5, 0.5, 0.1078], ["Ga", 0.6667, 0.8333, 0.1078], ["Ga", 0.5, 0.0, 0.1078], ["Ga", 0.6667, 0.3333, 0.1078], ["Ga", 0.8333, 0.6667, 0.1078], ["Ga", 0.8333, 0.1667, 0.1078], ["N", 0.1667, 0.6667, 0.1211], ["N", 0.3333, 1.0, 0.1211], ["N", 0.1667, 0.1667, 0.1211], ["N", 0.3333, 0.5, 0.1211], ["N", 0.5, 0.8333, 0.1211], ["N", 0.5, 0.3333, 0.1211], ["N", 0.6667, 0.6667, 0.1211], ["N", 0.8333, 1.0, 0.1211], ["N", 0.6667, 0.1667, 0.1211], ["N", 0.8333, 0.5, 0.1211], ["N", 0.0, 0.8333, 0.1211], ["N", 1.0, 0.3333, 0.1211], ["Ga", 0.1667, 0.6667, 0.1617], ["Ga", 0.3333, 1.0, 0.1617], ["Ga", 0.1667, 0.1667, 0.1617], ["Ga", 0.3333, 0.5, 0.1617], ["Ga", 0.5, 0.8333, 0.1617], ["Ga", 0.5, 0.3333, 0.1617], ["Ga", 0.6667, 0.6667, 0.1617], ["Ga", 0.8333, 1.0, 0.1617], ["Ga", 0.6667, 0.1667, 0.1617], ["Ga", 0.8333, 0.5, 0.1617], ["Ga", 0.0, 0.8333, 0.1617], ["Ga", 1.0, 0.3333, 0.1617], ["N", 0.0, 0.5, 0.175], ["N", 0.1667, 0.8333, 0.175], ["N", 0.0, 0.0, 0.175], ["N", 0.1667, 0.3333, 0.175], ["N", 0.3333, 0.6667, 0.175], ["N", 0.3333, 0.1667, 0.175], ["N", 0.5, 0.5, 0.175], ["N", 0.6667, 0.8333, 0.175], ["N", 0.5, 0.0, 0.175], ["N", 0.6667, 0.3333, 0.175], ["N", 0.8333, 0.6667, 0.175], ["N", 0.8333, 0.1667, 0.175], ["Ga", 0.0, 0.5, 0.2156], ["Ga", 0.1667, 0.8333, 0.2156], ["Ga", 0.0, 0.0, 0.2156], ["Ga", 0.1667, 0.3333, 0.2156], ["Ga", 0.3333, 0.6667, 0.2156], ["Ga", 0.3333, 0.1667, 0.2156], ["Ga", 0.5, 0.5, 0.2156], ["Ga", 0.6667, 0.8333, 0.2156], ["Ga", 0.5, 0.0, 0.2156], ["Ga", 0.6667, 0.3333, 0.2156], ["Ga", 0.8333, 0.6667, 0.2156], ["Ga", 0.8333, 0.1667, 0.2156], ["N", 0.1667, 0.6667, 0.2289], ["N", 0.3333, 1.0, 0.2289], ["N", 0.1667, 0.1667, 0.2289], ["N", 0.3333, 0.5, 0.2289], ["N", 0.5, 0.8333, 0.2289], ["N", 0.5, 0.3333, 0.2289], ["N", 0.6667, 0.6667, 0.2289], ["N", 0.8333, 1.0, 0.2289], ["N", 0.6667, 0.1667, 0.2289], ["N", 0.8333, 0.5, 0.2289], ["N", 0.0, 0.8333, 0.2289], ["N", 1.0, 0.3333, 0.2289], ["H", 0.3333, 1.0, 0.25], ["H", 0.1667, 0.1667, 0.25], ["H", 0.3333, 0.5, 0.25], ["H", 0.5, 0.8333, 0.25], ["H", 0.6667, 0.6667, 0.25], ["H", 0.6667, 0.1667, 0.25], ["H", 0.8333, 0.5, 0.25], ["H", 0.0, 0.8333, 0.25], ["H", 1.0, 0.3333, 0.25], ["O", 0.7372, 0.9485, 0.8273], ["N", 0.9793, 0.5097, 0.6238], ["Mg", 0.4071, 0.1124, 0.8669], ["La", 0.9057, 0.0081, 0.7128], ["O", 0.8202, 0.2517, 0.9151], ["La", 0.5377, 0.7826, 0.93], ["O", 0.5733, 0.142, 0.8474], ["O", 0.4834, 0.2607, 0.8962], ["La", 0.5765, 0.2997, 0.812], ["O", 0.7833, 0.3436, 0.6755], ["O", 0.0427, 0.1344, 0.8327], ["N", 0.1058, 0.5273, 0.9132], ["La", 0.2053, 0.6237, 0.8055], ["O", 0.8677, 0.1303, 0.9642], ["La", 0.1941, 0.3529, 0.7464], ["Mg", 0.0378, 0.3149, 0.8336], ["La", 0.7293, 0.3152, 0.8782], ["O", 0.3246, 0.1885, 0.9578], ["La", 0.316, 0.3595, 0.8819], ["O", 0.0658, 0.3343, 0.6637], ["Mg", 0.5505, 0.5465, 0.7765], ["O", 0.0434, 0.6974, 0.8426], ["N", 0.2447, 0.9425, 0.8833], ["O", 0.6202, 0.705, 0.7493], ["O", 0.3302, 0.1836, 0.623], ["N", 0.7766, 0.7682, 0.9665], ["O", 0.5296, 0.5432, 0.6558], ["La", 0.1343, 0.9337, 0.7608], ["O", 0.4376, 0.8202, 0.7161], ["O", 0.1712, 0.3449, 0.9632], ["N", 0.6909, 0.3285, 0.9583], ["N", 0.532, 0.5218, 0.8178], ["Mg", 0.1518, 0.0158, 0.6362], ["Mg", 0.9718, 0.4001, 0.6918], ["Mg", 0.4683, 0.6429, 0.6322], ["La", 0.5154, 0.8398, 0.7675], ["La", 0.292, 0.3414, 0.813], ["O", 0.6486, 0.3175, 0.6225], ["O", 0.3541, 0.803, 0.9166], ["O", 0.1145, 0.103, 0.6694], ["La", 0.5172, 0.3371, 0.7258], ["O", 0.0913, 0.2112, 0.9032], ["Mg", 0.4141, 0.9813, 0.7256], ["O", 0.3611, 0.6576, 0.6624], ["O", 0.326, 0.8997, 0.7605], ["Mg", 0.7657, 0.6549, 0.7386], ["La", 0.8756, 0.6414, 0.8034], ["La", 0.1054, 0.9463, 0.8478], ["Mg", 0.5964, 0.0134, 0.8226], ["La", 0.3142, 0.8338, 0.6664], ["Mg", 0.6736, 0.9898, 0.6421], ["Mg", 0.0266, 0.773, 0.6961], ["Mg", 0.8626, 0.6351, 0.8689], ["N", 0.4376, 0.8026, 0.8141], ["La", 0.5718, 0.419, 0.9339], ["La", 0.0742, 0.1352, 0.9473], ["O", 0.8315, 0.1635, 0.7121], ["N", 0.2531, 0.4926, 0.8457], ["La", 0.2186, 0.696, 0.8788], ["Mg", 0.0053, 0.6942, 0.6377], ["O", 0.9042, 0.2666, 0.8622], ["La", 0.5101, 0.657, 0.7003], ["Mg", 0.9657, 0.1354, 0.6488], ["O", 0.6272, 0.858, 0.8862], ["Mg", 0.143, 0.5209, 0.6453], ["Mg", 0.8259, 0.3236, 0.6365], ["La", 0.8253, 0.2392, 0.7572], ["N", 0.2722, 0.4991, 0.6145], ["O", 0.8987, 0.8318, 0.873], ["O", 0.9086, 0.7601, 0.6667], ["Mg", 0.8886, 0.4421, 0.9345], ["O", 0.8004, 0.9679, 0.6674], ["O", 0.7064, 0.504, 0.7674], ["O", 0.5781, 0.1636, 0.7262], ["N", 0.4266, 0.5231, 0.9141], ["Mg", 0.184, 0.6859, 0.9451], ["O", 0.9948, 0.5744, 0.9635], ["La", 0.2957, 0.3499, 0.659], ["O", 0.8753, 0.0651, 0.7634], ["O", 0.6467, 0.1457, 0.7907], ["Mg", 0.8264, 0.8371, 0.64], ["O", 0.6647, 0.5472, 0.7065], ["O", 0.8203, 0.6741, 0.6192], ["O", 0.1479, 0.1217, 0.731], ["O", 0.8232, 0.1546, 0.6222], ["O", 0.4196, 0.2318, 0.6807], ["O", 0.9487, 0.8085, 0.7303], ["O", 0.3471, 0.1903, 0.8362], ["O", 0.3495, 0.4302, 0.7083], ["Mg", 0.0061, 0.3324, 0.898], ["Mg", 0.4865, 0.1819, 0.6453], ["La", 0.7237, 0.5175, 0.6602], ["La", 0.1768, 0.6632, 0.7325], ["N", 0.1935, 0.8597, 0.6259], ["O", 0.0376, 0.4202, 0.7313], ["O", 0.6374, 0.8192, 0.6208], ["O", 0.3305, 0.6533, 0.9621], ["O", 0.5408, 0.9941, 0.9582], ["La", 0.9314, 0.7489, 0.9333], ["La", 0.843, 0.0215, 0.8706], ["La", 0.3565, 0.0138, 0.9293], ["O", 0.0854, 0.3653, 0.7936], ["Mg", 0.6748, 0.16, 0.6921], ["O", 0.9853, 0.8865, 0.7993], ["O", 0.5492, 0.0477, 0.6595], ["N", 0.0927, 0.6341, 0.6844], ["N", 0.1571, 0.8605, 0.9557], ["La", 0.5346, 0.7028, 0.8438], ["O", 0.9834, 0.0042, 0.6202], ["N", 0.8029, 0.5399, 0.9077], ["Mg", 0.2342, 0.0975, 0.6973], ["O", 0.2321, 0.9259, 0.7066], ["Mg", 0.9034, 0.0145, 0.8021], ["Mg", 0.7199, 0.1629, 0.9488], ["Mg", 0.2542, 0.494, 0.9363], ["O", 0.3145, 0.6066, 0.763], ["O", 0.3949, 0.3501, 0.7673], ["O", 0.0538, 0.6735, 0.775], ["O", 0.7617, 0.4689, 0.8398]]}, "structure_after_r2scan": {"lattice_angstrom": [[9.567, 5.524, 0.0], [-9.567, 5.524, 0.0], [0.0, 0.0, 48.188]], "sites_fractional": [["Ga", 0.9945, 0.5019, 0.586], ["Ga", 0.1714, 0.8352, 0.5871], ["Ga", 0.9966, 0.0004, 0.5824], ["Ga", 0.1801, 0.3556, 0.5838], ["Ga", 0.3165, 0.6413, 0.5827], ["Ga", 0.3311, 0.1712, 0.5846], ["Ga", 0.4963, 0.5, 0.5745], ["Ga", 0.6622, 0.8323, 0.5824], ["Ga", 0.4962, 0.9983, 0.5756], ["Ga", 0.665, 0.335, 0.5845], ["Ga", 0.8327, 0.6662, 0.5821], ["Ga", 0.8369, 0.1659, 0.5838], ["N", 0.165, 0.667, 0.5701], ["N", 0.3322, 0.0051, 0.5695], ["N", 0.1662, 0.1744, 0.571], ["N", 0.3363, 0.5002, 0.5629], ["N", 0.4897, 0.8252, 0.5703], ["N", 0.4987, 0.3322, 0.5695], ["N", 0.6651, 0.6687, 0.5684], ["N", 0.8281, 0.9976, 0.569], ["N", 0.6674, 0.1667, 0.5699], ["N", 0.8273, 0.4973, 0.5689], ["N", 0.0031, 0.8355, 0.5696], ["N", 0.0014, 0.335, 0.5705], ["Ga", 0.1655, 0.6668, 0.5297], ["Ga", 0.33, 0.9998, 0.5285], ["Ga", 0.1666, 0.169, 0.5297], ["Ga", 0.332, 0.4997, 0.5248], ["Ga", 0.4979, 0.8297, 0.5284], ["Ga", 0.5, 0.3312, 0.5282], ["Ga", 0.6685, 0.6683, 0.5277], ["Ga", 0.8334, 0.0005, 0.5286], ["Ga", 0.6692, 0.1688, 0.5285], ["Ga", 0.8335, 0.4997, 0.529], ["Ga", 0.0013, 0.8338, 0.5294], ["Ga", 0.001, 0.3346, 0.5298], ["N", 0.0, 0.5, 0.5151], ["N", 0.1667, 0.8333, 0.5151], ["N", 0.0, 0.0, 0.5151], ["N", 0.1667, 0.3333, 0.5151], ["N", 0.3333, 0.6667, 0.5151], ["N", 0.3333, 0.1667, 0.5151], ["N", 0.5, 0.5, 0.5151], ["N", 0.6667, 0.8333, 0.5151], ["N", 0.5, 0.0, 0.5151], ["N", 0.6667, 0.3333, 0.5151], ["N", 0.8333, 0.6667, 0.5151], ["N", 0.8333, 0.1667, 0.5151], ["Ga", 0.0, 0.5, 0.4745], ["Ga", 0.1667, 0.8333, 0.4745], ["Ga", 0.0, 0.0, 0.4745], ["Ga", 0.1667, 0.3333, 0.4745], ["Ga", 0.3333, 0.6667, 0.4745], ["Ga", 0.3333, 0.1667, 0.4745], ["Ga", 0.5, 0.5, 0.4745], ["Ga", 0.6667, 0.8333, 0.4745], ["Ga", 0.5, 0.0, 0.4745], ["Ga", 0.6667, 0.3333, 0.4745], ["Ga", 0.8333, 0.6667, 0.4745], ["Ga", 0.8333, 0.1667, 0.4745], ["N", 0.1667, 0.6667, 0.4612], ["N", 0.3333, 1.0, 0.4612], ["N", 0.1667, 0.1667, 0.4612], ["N", 0.3333, 0.5, 0.4612], ["N", 0.5, 0.8333, 0.4612], ["N", 0.5, 0.3333, 0.4612], ["N", 0.6667, 0.6667, 0.4612], ["N", 0.8333, 1.0, 0.4612], ["N", 0.6667, 0.1667, 0.4612], ["N", 0.8333, 0.5, 0.4612], ["N", 0.0, 0.8333, 0.4612], ["N", 1.0, 0.3333, 0.4612], ["Ga", 0.1667, 0.6667, 0.4206], ["Ga", 0.3333, 1.0, 0.4206], ["Ga", 0.1667, 0.1667, 0.4206], ["Ga", 0.3333, 0.5, 0.4206], ["Ga", 0.5, 0.8333, 0.4206], ["Ga", 0.5, 0.3333, 0.4206], ["Ga", 0.6667, 0.6667, 0.4206], ["Ga", 0.8333, 1.0, 0.4206], ["Ga", 0.6667, 0.1667, 0.4206], ["Ga", 0.8333, 0.5, 0.4206], ["Ga", 0.0, 0.8333, 0.4206], ["Ga", 1.0, 0.3333, 0.4206], ["N", 0.0, 0.5, 0.4073], ["N", 0.1667, 0.8333, 0.4073], ["N", 0.0, 0.0, 0.4073], ["N", 0.1667, 0.3333, 0.4073], ["N", 0.3333, 0.6667, 0.4073], ["N", 0.3333, 0.1667, 0.4073], ["N", 0.5, 0.5, 0.4073], ["N", 0.6667, 0.8333, 0.4073], ["N", 0.5, 0.0, 0.4073], ["N", 0.6667, 0.3333, 0.4073], ["N", 0.8333, 0.6667, 0.4073], ["N", 0.8333, 0.1667, 0.4073], ["Ga", 0.0, 0.5, 0.3667], ["Ga", 0.1667, 0.8333, 0.3667], ["Ga", 0.0, 0.0, 0.3667], ["Ga", 0.1667, 0.3333, 0.3667], ["Ga", 0.3333, 0.6667, 0.3667], ["Ga", 0.3333, 0.1667, 0.3667], ["Ga", 0.5, 0.5, 0.3667], ["Ga", 0.6667, 0.8333, 0.3667], ["Ga", 0.5, 0.0, 0.3667], ["Ga", 0.6667, 0.3333, 0.3667], ["Ga", 0.8333, 0.6667, 0.3667], ["Ga", 0.8333, 0.1667, 0.3667], ["N", 0.1667, 0.6667, 0.3534], ["N", 0.3333, 1.0, 0.3534], ["N", 0.1667, 0.1667, 0.3534], ["N", 0.3333, 0.5, 0.3534], ["N", 0.5, 0.8333, 0.3534], ["N", 0.5, 0.3333, 0.3534], ["N", 0.6667, 0.6667, 0.3534], ["N", 0.8333, 1.0, 0.3534], ["N", 0.6667, 0.1667, 0.3534], ["N", 0.8333, 0.5, 0.3534], ["N", 0.0, 0.8333, 0.3534], ["N", 1.0, 0.3333, 0.3534], ["H", 0.3333, 1.0, 0.3322], ["H", 0.1667, 0.1667, 0.3322], ["H", 0.3333, 0.5, 0.3322], ["H", 0.5, 0.8333, 0.3322], ["H", 0.6667, 0.6667, 0.3322], ["H", 0.6667, 0.1667, 0.3322], ["H", 0.8333, 0.5, 0.3322], ["H", 0.0, 0.8333, 0.3322], ["H", 1.0, 0.3333, 0.3322], ["Ga", 0.9983, 0.5125, 0.9997], ["Ga", 0.1661, 0.8378, 0.9946], ["Ga", 0.998, 0.9934, 0.0089], ["Ga", 0.1658, 0.3405, 0.0011], ["Ga", 0.3362, 0.6691, 0.0], ["Ga", 0.3356, 0.1673, 0.9962], ["Ga", 0.4985, 0.4966, 0.0089], ["Ga", 0.6851, 0.825, 0.9976], ["Ga", 0.5108, 0.9982, 0.997], ["Ga", 0.6764, 0.3337, 0.9964], ["Ga", 0.8263, 0.6739, 0.9977], ["Ga", 0.8422, 0.1643, 0.0008], ["N", 0.1725, 0.6755, 0.0129], ["N", 0.3398, 0.002, 0.0103], ["N", 0.1666, 0.1675, 0.0123], ["N", 0.333, 0.5005, 0.0145], ["N", 0.5123, 0.8317, 0.0111], ["N", 0.5008, 0.3292, 0.0121], ["N", 0.6629, 0.6604, 0.0165], ["N", 0.8328, 0.9949, 0.0155], ["N", 0.6728, 0.1651, 0.0126], ["N", 0.8291, 0.5068, 0.013], ["N", 0.0013, 0.8286, 0.0138], ["N", 0.0003, 0.3413, 0.0133], ["Ga", 0.1671, 0.6685, 0.0529], ["Ga", 0.3342, 0.999, 0.0517], ["Ga", 0.1692, 0.1686, 0.0541], ["Ga", 0.3318, 0.5011, 0.0551], ["Ga", 0.5026, 0.834, 0.0523], ["Ga", 0.501, 0.3299, 0.0537], ["Ga", 0.6686, 0.6682, 0.0557], ["Ga", 0.8307, 0.9993, 0.0553], ["Ga", 0.6666, 0.1661, 0.0528], ["Ga", 0.8319, 0.5007, 0.0529], ["Ga", 0.0007, 0.8292, 0.0543], ["Ga", 0.999, 0.3351, 0.0536], ["N", 0.0, 0.5, 0.0672], ["N", 0.1667, 0.8333, 0.0672], ["N", 0.0, 0.0, 0.0672], ["N", 0.1667, 0.3333, 0.0672], ["N", 0.3333, 0.6667, 0.0672], ["N", 0.3333, 0.1667, 0.0672], ["N", 0.5, 0.5, 0.0672], ["N", 0.6667, 0.8333, 0.0672], ["N", 0.5, 0.0, 0.0672], ["N", 0.6667, 0.3333, 0.0672], ["N", 0.8333, 0.6667, 0.0672], ["N", 0.8333, 0.1667, 0.0672], ["Ga", 0.0, 0.5, 0.1078], ["Ga", 0.1667, 0.8333, 0.1078], ["Ga", 0.0, 0.0, 0.1078], ["Ga", 0.1667, 0.3333, 0.1078], ["Ga", 0.3333, 0.6667, 0.1078], ["Ga", 0.3333, 0.1667, 0.1078], ["Ga", 0.5, 0.5, 0.1078], ["Ga", 0.6667, 0.8333, 0.1078], ["Ga", 0.5, 0.0, 0.1078], ["Ga", 0.6667, 0.3333, 0.1078], ["Ga", 0.8333, 0.6667, 0.1078], ["Ga", 0.8333, 0.1667, 0.1078], ["N", 0.1667, 0.6667, 0.1211], ["N", 0.3333, 1.0, 0.1211], ["N", 0.1667, 0.1667, 0.1211], ["N", 0.3333, 0.5, 0.1211], ["N", 0.5, 0.8333, 0.1211], ["N", 0.5, 0.3333, 0.1211], ["N", 0.6667, 0.6667, 0.1211], ["N", 0.8333, 1.0, 0.1211], ["N", 0.6667, 0.1667, 0.1211], ["N", 0.8333, 0.5, 0.1211], ["N", 0.0, 0.8333, 0.1211], ["N", 1.0, 0.3333, 0.1211], ["Ga", 0.1667, 0.6667, 0.1617], ["Ga", 0.3333, 1.0, 0.1617], ["Ga", 0.1667, 0.1667, 0.1617], ["Ga", 0.3333, 0.5, 0.1617], ["Ga", 0.5, 0.8333, 0.1617], ["Ga", 0.5, 0.3333, 0.1617], ["Ga", 0.6667, 0.6667, 0.1617], ["Ga", 0.8333, 1.0, 0.1617], ["Ga", 0.6667, 0.1667, 0.1617], ["Ga", 0.8333, 0.5, 0.1617], ["Ga", 0.0, 0.8333, 0.1617], ["Ga", 1.0, 0.3333, 0.1617], ["N", 0.0, 0.5, 0.175], ["N", 0.1667, 0.8333, 0.175], ["N", 0.0, 0.0, 0.175], ["N", 0.1667, 0.3333, 0.175], ["N", 0.3333, 0.6667, 0.175], ["N", 0.3333, 0.1667, 0.175], ["N", 0.5, 0.5, 0.175], ["N", 0.6667, 0.8333, 0.175], ["N", 0.5, 0.0, 0.175], ["N", 0.6667, 0.3333, 0.175], ["N", 0.8333, 0.6667, 0.175], ["N", 0.8333, 0.1667, 0.175], ["Ga", 0.0, 0.5, 0.2156], ["Ga", 0.1667, 0.8333, 0.2156], ["Ga", 0.0, 0.0, 0.2156], ["Ga", 0.1667, 0.3333, 0.2156], ["Ga", 0.3333, 0.6667, 0.2156], ["Ga", 0.3333, 0.1667, 0.2156], ["Ga", 0.5, 0.5, 0.2156], ["Ga", 0.6667, 0.8333, 0.2156], ["Ga", 0.5, 0.0, 0.2156], ["Ga", 0.6667, 0.3333, 0.2156], ["Ga", 0.8333, 0.6667, 0.2156], ["Ga", 0.8333, 0.1667, 0.2156], ["N", 0.1667, 0.6667, 0.2289], ["N", 0.3333, 1.0, 0.2289], ["N", 0.1667, 0.1667, 0.2289], ["N", 0.3333, 0.5, 0.2289], ["N", 0.5, 0.8333, 0.2289], ["N", 0.5, 0.3333, 0.2289], ["N", 0.6667, 0.6667, 0.2289], ["N", 0.8333, 1.0, 0.2289], ["N", 0.6667, 0.1667, 0.2289], ["N", 0.8333, 0.5, 0.2289], ["N", 0.0, 0.8333, 0.2289], ["N", 1.0, 0.3333, 0.2289], ["H", 0.3333, 1.0, 0.25], ["H", 0.1667, 0.1667, 0.25], ["H", 0.3333, 0.5, 0.25], ["H", 0.5, 0.8333, 0.25], ["H", 0.6667, 0.6667, 0.25], ["H", 0.6667, 0.1667, 0.25], ["H", 0.8333, 0.5, 0.25], ["H", 0.0, 0.8333, 0.25], ["H", 1.0, 0.3333, 0.25], ["O", 0.7334, 0.9429, 0.8283], ["N", 0.9797, 0.5059, 0.6239], ["Mg", 0.4058, 0.111, 0.8668], ["La", 0.8999, 0.9972, 0.7143], ["O", 0.8194, 0.2491, 0.9151], ["La", 0.5336, 0.7779, 0.9302], ["O", 0.5716, 0.1369, 0.848], ["O", 0.4836, 0.2596, 0.8963], ["La", 0.5739, 0.2918, 0.8113], ["O", 0.7834, 0.3389, 0.6756], ["O", 0.0356, 0.1262, 0.8337], ["N", 0.1038, 0.5264, 0.9132], ["La", 0.2054, 0.6171, 0.8055], ["O", 0.8673, 0.1288, 0.9645], ["La", 0.1896, 0.3461, 0.7465], ["Mg", 0.0346, 0.3079, 0.8335], ["La", 0.7271, 0.3133, 0.8781], ["O", 0.322, 0.1863, 0.9585], ["La", 0.3158, 0.3618, 0.882], ["O", 0.0661, 0.3302, 0.6635], ["Mg", 0.5454, 0.5412, 0.7767], ["O", 0.0356, 0.697, 0.8439], ["N", 0.2428, 0.9451, 0.8846], ["O", 0.6212, 0.7008, 0.7492], ["O", 0.3297, 0.1805, 0.6231], ["N", 0.7754, 0.7704, 0.9663], ["O", 0.531, 0.5401, 0.656], ["La", 0.1323, 0.9265, 0.762], ["O", 0.4391, 0.8186, 0.716], ["O", 0.1707, 0.3431, 0.9633], ["N", 0.6898, 0.3267, 0.9584], ["N", 0.5258, 0.5185, 0.8182], ["Mg", 0.1519, 0.0132, 0.6365], ["Mg", 0.9723, 0.3961, 0.6921], ["Mg", 0.47, 0.6402, 0.6327], ["La", 0.5171, 0.8378, 0.7682], ["La", 0.2908, 0.3376, 0.8134], ["O", 0.648, 0.3132, 0.6226], ["O", 0.3501, 0.8012, 0.9171], ["O", 0.1139, 0.0984, 0.6697], ["La", 0.5153, 0.3325, 0.7265], ["O", 0.0896, 0.2119, 0.9029], ["Mg", 0.4135, 0.9774, 0.7262], ["O", 0.3631, 0.6556, 0.6627], ["O", 0.325, 0.8953, 0.761], ["Mg", 0.7648, 0.6465, 0.7392], ["La", 0.8737, 0.6366, 0.8035], ["La", 0.1024, 0.9446, 0.8486], ["Mg", 0.593, 0.0084, 0.8233], ["La", 0.3151, 0.8301, 0.6673], ["Mg", 0.6732, 0.985, 0.6426], ["Mg", 0.0258, 0.7661, 0.6963], ["Mg", 0.8592, 0.633, 0.8688], ["N", 0.4351, 0.7974, 0.8144], ["La", 0.5711, 0.4182, 0.9336], ["La", 0.0754, 0.1345, 0.9466], ["O", 0.8317, 0.1571, 0.712], ["N", 0.2468, 0.4858, 0.8467], ["La", 0.2154, 0.6935, 0.8789], ["Mg", 0.0056, 0.6904, 0.6378], ["O", 0.9017, 0.2651, 0.8618], ["La", 0.5108, 0.6538, 0.701], ["Mg", 0.9648, 0.1295, 0.6498], ["O", 0.6256, 0.8558, 0.8871], ["Mg", 0.1438, 0.5188, 0.6458], ["Mg", 0.8263, 0.3196, 0.6367], ["La", 0.8197, 0.2296, 0.7572], ["N", 0.2762, 0.4988, 0.6143], ["O", 0.9024, 0.8324, 0.8779], ["O", 0.9087, 0.7547, 0.667], ["Mg", 0.8882, 0.4436, 0.9345], ["O", 0.7968, 0.9584, 0.6679], ["O", 0.7003, 0.4943, 0.7679], ["O", 0.5791, 0.1595, 0.7269], ["N", 0.4241, 0.5222, 0.9151], ["Mg", 0.1787, 0.6846, 0.9449], ["O", 0.9969, 0.5671, 0.9643], ["La", 0.2958, 0.3458, 0.6601], ["O", 0.8584, 0.0484, 0.7639], ["O", 0.6437, 0.1394, 0.7911], ["Mg", 0.8265, 0.8326, 0.6406], ["O", 0.6652, 0.5412, 0.7069], ["O", 0.82, 0.6715, 0.6192], ["O", 0.1428, 0.1135, 0.7317], ["O", 0.8223, 0.1502, 0.6225], ["O", 0.4172, 0.2245, 0.6811], ["O", 0.9488, 0.7984, 0.7308], ["O", 0.344, 0.1807, 0.8352], ["O", 0.3483, 0.4254, 0.7085], ["Mg", 0.0046, 0.3329, 0.8975], ["Mg", 0.4857, 0.1777, 0.6455], ["La", 0.7238, 0.5134, 0.6607], ["La", 0.1753, 0.6582, 0.7329], ["N", 0.1933, 0.8568, 0.626], ["O", 0.0333, 0.4161, 0.7318], ["O", 0.6365, 0.8167, 0.6207], ["O", 0.3254, 0.6519, 0.9625], ["O", 0.5401, 0.9927, 0.9587], ["La", 0.9281, 0.7601, 0.9291], ["La", 0.8396, 0.022, 0.8712], ["La", 0.3545, 0.0123, 0.9297], ["O", 0.0821, 0.3556, 0.7934], ["Mg", 0.6742, 0.1556, 0.6924], ["O", 0.9798, 0.8808, 0.7998], ["O", 0.5495, 0.0445, 0.6596], ["N", 0.0938, 0.6291, 0.6841], ["N", 0.1482, 0.857, 0.9555], ["La", 0.5312, 0.6992, 0.8442], ["O", 0.983, 0.0009, 0.6204], ["N", 0.8016, 0.5406, 0.9079], ["Mg", 0.2309, 0.0911, 0.6979], ["O", 0.2316, 0.9202, 0.7067], ["Mg", 0.8969, 0.0065, 0.8027], ["Mg", 0.7197, 0.1619, 0.9487], ["Mg", 0.2487, 0.4925, 0.9366], ["O", 0.3142, 0.6004, 0.7629], ["O", 0.3917, 0.3434, 0.7676], ["O", 0.0535, 0.6696, 0.7758], ["O", 0.7578, 0.4662, 0.84]]}, "definitions": "The barrier for holes is the channel's valence edge less the insulator's, and that for electrons is the insulator's conduction edge less the channel's. By our own rule, the glass's valence edge passes over one filled level for every 20 anions, which in oxides usually puts it 0.2 to 0.7 eV under the highest, and with nitrogen can put it further. Its conduction edge passes over up to as many empty levels that are spread over fewer than ten atoms.", "run_times": ["r²SCAN and HSE06 on the channel's crystal (4 atoms): 11 s on 16 vCPUs (Intel Xeon).", "melt, quench and vibrations of the glass with PET-MAD, 6 runs (107 atoms): 870 to 926 s each on 4 vCPUs (Intel Xeon).", "r²SCAN relaxation of the glass in the DFT code, 6 runs (107 atoms): 137 to 635 s each on 16 vCPUs (AMD EPYC, Intel Xeon).", "levels of the glass in the DFT code, once with HSE06 and twice with dielectric-dependent PBE0, 6 runs (107 atoms): 282 to 725 s each on 16 vCPUs (AMD EPYC, Intel Xeon).", "melt and quench of the insulator on the channel with PET-MAD, 10 runs (287 atoms): 1,239 to 2,143 s each on 16 vCPUs (AMD EPYC).", "r²SCAN relaxation of the stack in the DFT code, 10 runs (377 atoms): 471 to 1,457 s each on 16 vCPUs (AMD EPYC, Intel Xeon)."]}